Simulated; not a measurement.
{"series": "added HX (4.8 per nm², or 2/3 for each (1×1) cell of the unreconstructed face), on Ge(111), with one H on each top Ge atom", "what_changes": "the halogen X", "about": "These values are gathered from the members' own records, and the series may have further members that aren't given here. A pair of members is compared in the methods that have both. The methods disagree on it if two put it in opposite orders, each by more than any stated margin, and it's otherwise too close to tell if one is within that margin. Signs are counted likewise. A percentage is null where the mean size is within the margin. Agreement between methods doesn't show that they're right.", "quantities": [{"quantity": "the mean energy of HX(g) → HX(surface, split or whole), in eV", "methods_and_checks": ["r²SCAN+rVV10, on the lowest structures that a search on learned potentials and DFT's relaxations found. A mean or a change counts from the starting surface. RPBE, rev-vdW-DF2 and HSE06 are single points on the r²SCAN+rVV10 structures and lattice, and of those only rev-vdW-DF2 has dispersion. The cell keeps the untreated lattice, so a modified layer can be strained. Energies have no zero-point, thermal or spin–orbit terms, and none is a barrier. Against measurements, r²SCAN+rVV10 overbound atoms on metals by a mean 12% of their bonds (28% for halogens), where RPBE erred by 5%, and its shifts of levels were off by 38%. Both missed our marks. No binding energy was checked on a semiconductor."], "members": [{"member": "F", "note": "Back bonds broken in the cell: 1. Added atoms that lie beneath a neighbour, other than H on N, O or a halogen: 0. Still whole: 5 of the 6 HF. A whole HF that only dispersion holds didn't count, and might be lower.", "r²SCAN+rVV10": -0.35, "RPBE": -0.08, "rev-vdW-DF2": -0.31, "HSE06": -0.19}, {"member": "Cl", "note": "Back bonds broken in the cell: 6. Added atoms that lie beneath a neighbour: 1. Atoms other than H, N, O, S and halogens that lie over 1.2 Å from the starting places that they best match: 3 Ge (up to 4.4 Å; 3 lifted by over 1.5 Å, and at most 3.6). Still whole: 0 of the 6 HCl.", "r²SCAN+rVV10": -0.27, "RPBE": 0.0, "rev-vdW-DF2": -0.23, "HSE06": -0.11}], "agreement": {"margin": 0.03, "all methods": {"on_each_member's_sign": {"agree": 1, "disagree": 0, "too_close_to_tell": 1}, "on_each_pair's_order": {"agree": 1, "disagree": 0}}, "RPBE against r²SCAN+rVV10": {"on_each_member's_sign": {"agree": 1, "disagree": 0, "too_close_to_tell": 1}, "on_each_pair's_order": {"agree": 1, "disagree": 0}, "mean_difference": 0.27, "mean_absolute_difference_as_percent_of_the_mean_size": 87.1, "mean_absolute_difference_in_changes_between_members_as_percent_of_their_mean_size": 0.0}, "rev-vdW-DF2 against r²SCAN+rVV10": {"on_each_member's_sign": {"agree": 2, "disagree": 0}, "on_each_pair's_order": {"agree": 1, "disagree": 0}, "mean_difference": 0.04, "mean_absolute_difference_as_percent_of_the_mean_size": 12.9, "mean_absolute_difference_in_changes_between_members_as_percent_of_their_mean_size": 0.0}, "HSE06 against r²SCAN+rVV10": {"on_each_member's_sign": {"agree": 2, "disagree": 0}, "on_each_pair's_order": {"agree": 1, "disagree": 0}, "mean_difference": 0.16, "mean_absolute_difference_as_percent_of_the_mean_size": 51.6, "mean_absolute_difference_in_changes_between_members_as_percent_of_their_mean_size": 0.0}}}, {"quantity": "the rise of the vacuum level over the slab's inside, in eV", "methods_and_checks": ["r²SCAN+rVV10, on the lowest structures that a search on learned potentials and DFT's relaxations found. A mean or a change counts from the starting surface. RPBE, rev-vdW-DF2 and HSE06 are single points on the r²SCAN+rVV10 structures and lattice, and of those only rev-vdW-DF2 has dispersion. The cell keeps the untreated lattice, so a modified layer can be strained. Energies have no zero-point, thermal or spin–orbit terms, and none is a barrier. Against measurements, r²SCAN+rVV10 overbound atoms on metals by a mean 12% of their bonds (28% for halogens), where RPBE erred by 5%, and its shifts of levels were off by 38%. Both missed our marks. No binding energy was checked on a semiconductor. A rebuilt layer's shift of levels depends on the structure that its search ended in, which all the methods share. In 76 such layers a second search moved it by a mean 22% (0.24 eV) in r²SCAN+rVV10, and by up to 2 eV, with a change of sign. It moved 78 plain overlayers' shifts by a mean 4%, and seven of those by 0.05 to 0.5 eV."], "members": [{"member": "F", "r²SCAN+rVV10": 0.87, "RPBE": 0.84, "rev-vdW-DF2": 0.83, "HSE06": 0.89}, {"member": "Cl", "r²SCAN+rVV10": 0.98, "RPBE": 0.97, "rev-vdW-DF2": 0.95, "HSE06": 1.03}], "agreement": {"margin": 0.03, "all methods": {"on_each_member's_sign": {"agree": 2, "disagree": 0}, "on_each_pair's_order": {"agree": 1, "disagree": 0}}, "RPBE against r²SCAN+rVV10": {"on_each_member's_sign": {"agree": 2, "disagree": 0}, "on_each_pair's_order": {"agree": 1, "disagree": 0}, "mean_difference": -0.02, "mean_absolute_difference_as_percent_of_the_mean_size": 2.2, "mean_absolute_difference_in_changes_between_members_as_percent_of_their_mean_size": 18.2}, "rev-vdW-DF2 against r²SCAN+rVV10": {"on_each_member's_sign": {"agree": 2, "disagree": 0}, "on_each_pair's_order": {"agree": 1, "disagree": 0}, "mean_difference": -0.035, "mean_absolute_difference_as_percent_of_the_mean_size": 3.8, "mean_absolute_difference_in_changes_between_members_as_percent_of_their_mean_size": 9.1}, "HSE06 against r²SCAN+rVV10": {"on_each_member's_sign": {"agree": 2, "disagree": 0}, "on_each_pair's_order": {"agree": 1, "disagree": 0}, "mean_difference": 0.035, "mean_absolute_difference_as_percent_of_the_mean_size": 3.8, "mean_absolute_difference_in_changes_between_members_as_percent_of_their_mean_size": 27.3}}}]}